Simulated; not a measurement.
{"material": "amorphous SiO₂/largely crystalline HfO₂ with an oxide layer of 75% Mg and 25% Ca", "family": "dipole layers between amorphous silica and largely crystalline hafnia", "design": {"dopant": "Mg", "codopant": "Ca", "share": 25}, "added_cations_1e14_per_cm2": {"Ca": 1.81, "Mg": 5.44}, "method": "Learned potentials made this structure. NEP89 quenched the two films, and PET-MAD relaxed them, and then, with every mass set to 25 u, melted the middle of the stack at 5000 K, held it at 3200 K for 4.5 ps, cooled it to 1400 K in 9 ps and then to 100 K, and relaxed it. r²SCAN at 500 eV (PAW, Γ point, dipole correction) then relaxed it for up to 12 steps, towards 0.12 eV/Å. Atoms tagged 0 stayed where the potentials put them, and those tagged 2 moved as one body. The undoped stacks' and crystalline oxides' values were calculated beforehand in the DFT code, with the same PAW files. A threshold shift is the vacuum step of a blank, which is the same stack with a layer of HfO₂, less this stack's.", "check_against_measurements": "This method missed its check: for six elements, differences between mean shifts were 0.32 V off, where 0.25 was allowed and predicting no change gives 0.44. That supports a large change's direction, and not its size. The other quantities are unchecked. No measured shift was compared for Ca.", "limits": "There is no silicon channel, gate metal or fixed charge, and the layer was put at the interface by hand. The potentials have no explicit long-range electrostatics. PET-MAD's energies favour large dipoles more than r²SCAN's do, so it probably exaggerates differences between layers. The slab's free faces can set its gap. The melt's height is fixed by an assumed volume for each oxide, which the added thickness mostly repeats.", "note": "This is one small glass. Its step scatters from glass to glass by 0.6 to 1.2 V, depending on the layer, so only the mean of many is a prediction. A state's shares are as the DFT code divides it among the atoms, and another division would give other shares.", "zero_of_the_shifts": "The blank only adds HfO₂ to HfO₂, which should shift nothing, yet its vacuum step lies 0.26 ± 0.05 V from that of the stack with no layer, for an unknown cause. So the zero of these shifts is unsure by about that much, and those from the blank were mostly more negative than the measured ones.", "threshold_shift_of_all_cells_V": {"mean": -0.391, "standard_error": 0.074, "cells": 128, "mean_from_the_stack_with_no_layer": -0.126}, "r2SCAN": {"vacuum_step_hafnia_less_silica_eV": -2.187, "slab_gap_eV": 3.359, "highest_filled_state_shares": {"O": 0.94, "Si": 0.05, "Hf": 0.0, "Mg": 0.01, "Ca": 0.0}, "lowest_empty_state_shares": {"O": 0.44, "Si": 0.0, "Hf": 0.53, "Mg": 0.02, "Ca": 0.01}, "threshold_shift_V": 0.51, "largest_force_left_eV_per_angstrom": 0.078, "dopants": {"Ca": {"effective_coordination_number": 4.94, "oxygen_bond_angstrom": 2.352, "share_of_its_oxygens_on_Si": 0.64, "share_of_its_oxygens_on_Hf": 0.45}, "Mg": {"effective_coordination_number": 4.29, "oxygen_bond_angstrom": 1.989, "share_of_its_oxygens_on_Si": 0.45, "share_of_its_oxygens_on_Hf": 0.55}}, "Si_O_Si_bridges": 42, "oxygens_on_one_Si": 12, "O_O_bonds": 0}, "structure_from_the_learned_potentials": {"cell_angstrom": [10.5, 10.5, 28.0], "elements": "O O O O Si O O Si Si Si O O Si O O O O Si Si O O O O O Si Si O Si O O O O O Si Si Si O Si Si Si Si O O O O O O Si O O O O O O O O O O Si Si Si O O Si O O Si O O O Si O O O Hf O O Hf O O O Hf O O Hf O Hf Hf O O O O Hf Hf Hf O O O Hf Hf O O O O O O O Hf Hf Hf Hf O O Hf Hf O O O O Hf O O Hf Hf O Hf O Hf O O O Hf O O O O O O Hf O O O O O Mg O Mg Ca Mg O Mg O O O O Mg O Mg Ca O", "tags": "0100101111100111011011101001101010000000011100100110101000010000011011102121121212222122211211122112222222111111122211111211211212121212222212111111111111111111", "positions_angstrom": [[6.782, 2.084, 7.376], [8.972, 8.24, 10.892], [2.41, 1.189, 8.173], [6.141, 0.869, 5.136], [1.546, 5.083, 12.092], [6.708, 7.78, 6.404], [5.13, 7.492, 12.076], [8.867, 1.343, 11.742], [10.374, 5.0, 9.658], [5.723, 8.776, 12.896], [1.432, 1.151, 10.51], [4.824, 8.987, 5.257], [7.979, 6.825, 6.823], [4.93, 2.133, 11.997], [4.597, 6.198, 9.745], [0.956, 5.673, 10.684], [10.348, 5.186, 8.058], [2.506, 0.391, 9.576], [8.363, 7.171, 9.765], [9.706, 1.882, 7.778], [0.566, 5.149, 13.37], [5.774, 10.122, 12.022], [8.98, 5.711, 10.086], [5.014, 4.557, 7.573], [5.193, 0.856, 11.076], [10.426, 5.354, 6.443], [1.465, 5.712, 5.991], [1.206, 1.164, 15.746], [2.094, 9.364, 9.227], [2.702, 5.34, 8.268], [10.478, 3.417, 10.012], [10.083, 3.88, 5.886], [10.289, 2.039, 12.28], [9.359, 0.531, 8.613], [7.016, 2.098, 5.763], [4.957, 0.007, 5.864], [5.346, 5.989, 5.314], [6.513, 0.741, 8.233], [1.21, 9.049, 7.896], [5.143, 7.518, 5.924], [9.977, 2.309, 6.232], [6.842, 7.094, 10.228], [8.771, 10.385, 12.44], [10.125, 1.099, 15.253], [9.336, 6.486, 5.947], [7.905, 10.429, 8.252], [3.843, 0.278, 10.415], [2.366, 6.455, 7.141], [0.948, 1.643, 5.897], [4.931, 8.729, 14.275], [6.17, 1.063, 9.786], [7.331, 5.355, 7.012], [9.768, 8.279, 13.567], [8.602, 1.874, 5.423], [3.951, 3.607, 9.758], [1.222, 7.476, 7.687], [6.362, 3.542, 5.363], [3.753, 7.246, 6.787], [2.174, 0.802, 6.577], [5.616, 6.349, 10.978], [5.979, 4.816, 6.293], [10.334, 9.829, 8.172], [5.356, 10.391, 7.462], [4.13, 4.898, 8.889], [1.809, 9.721, 6.549], [3.05, 5.522, 12.336], [0.789, 2.492, 11.068], [3.577, 0.885, 5.757], [9.202, 0.996, 10.172], [5.804, 4.98, 11.786], [8.762, 8.791, 12.405], [8.545, 7.534, 8.142], [7.666, 5.59, 21.037], [9.501, 4.147, 19.122], [2.414, 6.709, 21.334], [2.5, 6.919, 19.263], [4.456, 4.453, 17.445], [9.416, 1.458, 21.335], [9.477, 9.425, 18.675], [7.663, 8.116, 20.845], [5.894, 1.945, 19.125], [4.164, 4.126, 22.434], [4.156, 2.869, 20.851], [5.914, 8.082, 22.797], [2.413, 1.46, 21.335], [7.419, 4.548, 17.649], [5.916, 6.708, 21.329], [4.163, 9.375, 22.432], [2.416, 5.275, 22.864], [9.397, 6.251, 15.488], [0.77, 6.607, 17.346], [0.661, 8.116, 20.848], [7.62, 8.323, 18.718], [5.928, 0.45, 17.497], [3.958, 2.853, 18.761], [5.917, 5.274, 22.857], [0.662, 2.866, 20.853], [7.517, 9.639, 16.822], [8.487, 8.001, 15.393], [5.915, 1.458, 21.334], [9.415, 2.83, 22.805], [2.412, 8.082, 22.803], [5.914, 0.022, 22.86], [2.415, 0.024, 22.861], [4.164, 0.343, 21.042], [7.664, 2.866, 20.85], [7.688, 1.639, 17.167], [9.284, 5.504, 17.517], [7.834, 2.955, 18.755], [0.594, 2.894, 18.615], [4.137, 8.48, 18.668], [1.955, 2.499, 15.203], [9.963, 9.037, 16.136], [0.664, 9.371, 22.432], [7.665, 9.37, 22.43], [9.415, 0.021, 22.862], [2.246, 4.118, 18.579], [2.624, 5.12, 15.614], [5.963, 7.025, 19.202], [9.307, 0.348, 17.178], [4.492, 9.701, 17.02], [7.665, 0.341, 21.043], [2.681, 5.796, 17.54], [3.761, 3.418, 15.644], [9.413, 8.079, 22.8], [0.677, 8.18, 18.725], [9.291, 6.902, 19.135], [7.666, 4.124, 22.43], [4.409, 1.914, 16.96], [9.413, 5.273, 22.859], [0.799, 1.208, 17.349], [0.665, 4.123, 22.437], [2.428, 1.726, 19.259], [5.913, 2.834, 22.802], [2.136, 7.714, 14.788], [0.665, 0.34, 21.042], [0.666, 5.588, 21.044], [2.413, 2.833, 22.807], [9.416, 6.707, 21.33], [4.156, 8.118, 20.848], [9.408, 1.592, 19.075], [4.163, 5.592, 21.042], [2.26, 9.253, 18.427], [4.215, 7.079, 17.182], [0.908, 6.201, 15.024], [7.784, 2.346, 12.28], [6.263, 3.345, 12.761], [10.244, 3.293, 14.423], [3.938, 3.815, 11.608], [7.348, 8.378, 13.274], [0.763, 9.066, 14.588], [7.596, 7.081, 17.05], [6.002, 9.643, 19.034], [10.388, 3.889, 16.823], [2.015, 10.393, 15.234], [5.927, 5.876, 17.595], [1.868, 3.436, 11.826], [3.44, 9.084, 15.508], [3.951, 6.493, 14.015], [5.014, 3.858, 14.299]]}, "structure_after_r2SCAN": {"cell_angstrom": [10.5, 10.5, 28.0], "elements": "O O O O Si O O Si Si Si O O Si O O O O Si Si O O O O O Si Si O Si O O O O O Si Si Si O Si Si Si Si O O O O O O Si O O O O O O O O O O Si Si Si O O Si O O Si O O O Si O O O Hf O O Hf O O O Hf O O Hf O Hf Hf O O O O Hf Hf Hf O O O Hf Hf O O O O O O O Hf Hf Hf Hf O O Hf Hf O O O O Hf O O Hf Hf O Hf O Hf O O O Hf O O O O O O Hf O O O O O Mg O Mg Ca Mg O Mg O O O O Mg O Mg Ca O", "tags": "0100101111100111011011101001101010000000011100100110101000010000011011102121121212222122211211122112222222111111122211111211211212121212222212111111111111111111", "positions_angstrom": [[6.782, 2.084, 7.376], [9.102, 8.315, 10.73], [2.41, 1.189, 8.173], [6.141, 0.869, 5.136], [1.694, 5.104, 11.977], [6.708, 7.78, 6.404], [5.232, 7.497, 11.991], [9.011, 1.349, 11.74], [10.441, 5.01, 9.644], [5.91, 8.751, 12.782], [1.516, 1.128, 10.516], [4.824, 8.987, 5.257], [7.979, 6.825, 6.823], [5.043, 2.12, 11.991], [4.643, 6.227, 9.676], [1.082, 5.697, 10.589], [10.348, 5.186, 8.058], [2.564, 0.369, 9.558], [8.442, 7.172, 9.732], [9.706, 1.882, 7.778], [0.705, 5.164, 13.237], [5.919, 10.114, 11.941], [9.068, 5.734, 10.13], [5.014, 4.557, 7.573], [5.256, 0.844, 11.052], [10.426, 5.354, 6.443], [1.465, 5.712, 5.991], [1.452, 1.177, 15.424], [2.123, 9.352, 9.217], [2.702, 5.34, 8.268], [10.563, 3.428, 9.998], [10.083, 3.88, 5.886], [10.435, 2.044, 12.237], [9.359, 0.531, 8.613], [7.016, 2.098, 5.763], [4.957, 0.007, 5.864], [5.346, 5.989, 5.314], [6.513, 0.741, 8.233], [1.21, 9.049, 7.896], [5.143, 7.518, 5.924], [9.977, 2.309, 6.232], [6.928, 7.133, 10.196], [8.924, 10.39, 12.429], [10.36, 1.086, 14.976], [9.336, 6.486, 5.947], [7.905, 10.429, 8.252], [3.904, 0.25, 10.408], [2.366, 6.455, 7.141], [0.948, 1.643, 5.897], [5.2, 8.696, 14.196], [6.206, 1.114, 9.771], [7.331, 5.355, 7.012], [9.985, 8.247, 13.346], [8.602, 1.874, 5.423], [3.971, 3.608, 9.759], [1.222, 7.476, 7.687], [6.362, 3.542, 5.363], [3.753, 7.246, 6.787], [2.174, 0.802, 6.577], [5.692, 6.361, 10.877], [5.979, 4.816, 6.293], [10.334, 9.829, 8.172], [5.356, 10.391, 7.462], [4.13, 4.898, 8.889], [1.809, 9.721, 6.549], [3.194, 5.543, 12.238], [0.915, 2.506, 11.018], [3.577, 0.885, 5.757], [9.252, 1.008, 10.166], [5.932, 4.979, 11.637], [8.939, 8.806, 12.252], [8.545, 7.534, 8.142], [7.953, 5.593, 20.713], [9.769, 4.137, 18.837], [2.702, 6.712, 21.01], [2.791, 6.927, 18.955], [4.71, 4.459, 17.181], [9.704, 1.461, 21.011], [9.739, 9.423, 18.38], [7.951, 8.12, 20.521], [6.182, 1.923, 18.811], [4.452, 4.129, 22.11], [4.443, 2.872, 20.526], [6.202, 8.085, 22.472], [2.701, 1.464, 21.011], [7.667, 4.542, 17.363], [6.204, 6.711, 21.004], [4.451, 9.378, 22.107], [2.704, 5.278, 22.539], [9.612, 6.232, 15.253], [1.031, 6.567, 17.064], [0.949, 8.119, 20.523], [7.892, 8.335, 18.422], [6.211, 0.443, 17.175], [4.238, 2.829, 18.446], [6.205, 5.277, 22.533], [0.95, 2.87, 20.528], [7.795, 9.633, 16.489], [8.736, 8.002, 15.146], [6.203, 1.461, 21.009], [9.703, 2.834, 22.481], [2.699, 8.086, 22.479], [6.202, 0.025, 22.536], [2.703, 0.027, 22.537], [4.451, 0.346, 20.717], [7.951, 2.869, 20.525], [7.971, 1.64, 16.84], [9.528, 5.499, 17.252], [8.111, 2.941, 18.432], [0.866, 2.88, 18.299], [4.418, 8.469, 18.354], [2.185, 2.521, 14.91], [10.257, 8.994, 15.888], [0.952, 9.374, 22.108], [7.953, 9.374, 22.106], [9.703, 0.024, 22.538], [2.514, 4.086, 18.263], [2.848, 5.117, 15.371], [6.225, 7.021, 18.894], [9.587, 0.345, 16.86], [4.739, 9.728, 16.764], [7.953, 0.344, 20.719], [2.959, 5.785, 17.275], [3.977, 3.425, 15.383], [9.701, 8.082, 22.476], [0.93, 8.182, 18.382], [9.569, 6.898, 18.838], [7.954, 4.127, 22.106], [4.705, 1.921, 16.638], [9.701, 5.276, 22.535], [1.082, 1.199, 17.037], [0.953, 4.126, 22.112], [2.717, 1.707, 18.939], [6.201, 2.837, 22.477], [2.362, 7.716, 14.565], [0.953, 0.343, 20.718], [0.954, 5.591, 20.719], [2.701, 2.836, 22.483], [9.704, 6.71, 21.006], [4.444, 8.121, 20.523], [9.688, 1.582, 18.754], [4.451, 5.595, 20.718], [2.523, 9.222, 18.07], [4.486, 7.08, 16.856], [1.135, 6.21, 14.844], [7.97, 2.355, 12.355], [6.437, 3.38, 12.606], [10.322, 3.336, 14.239], [4.063, 3.812, 11.599], [7.539, 8.328, 13.086], [1.014, 9.061, 14.284], [7.848, 7.084, 16.79], [6.299, 9.652, 18.719], [10.607, 3.854, 16.543], [2.255, 10.408, 14.904], [6.191, 5.883, 17.275], [2.0, 3.452, 11.751], [3.638, 9.094, 15.295], [4.176, 6.485, 13.902], [5.225, 3.972, 14.094]]}, "run_times": ["melt and quench of 2 cells with the learned potential PET-MAD, 64 runs (160 atoms): 2,763 to 6,867 s each on 4 vCPUs (AMD EPYC).", "r²SCAN relaxation, 128 runs (160 atoms): 96 to 1,149 s each on 16 vCPUs (AMD EPYC, Intel Xeon).", "HSE06 single point, 4 runs (160 atoms): 396 to 776 s each on 16 vCPUs (AMD EPYC, Intel Xeon)."]}